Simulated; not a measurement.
{"formula": "Tl2PaNpO6", "space_group": "I4/mmm", "property": "magnetic ordering temperature, exchange couplings and magnons", "method": {"name": "r²SCAN fit to collinear orders' energies, with a classical Monte Carlo", "program": "The DFT code and UppASD 6.0.2", "known_error": "Our tests had too few crystals with such spins to give its error."}, "notes": ["These values belong to the calculated collinear order, which may well not be the real one, and another order would have others.", "The couplings are from the energies of collinear orders, with the relaxed crystal held. 14 runs were made, in cells of up to 80 atoms. The k-meshes have 8 to 16 points.", "The Curie–Weiss temperature is much rougher than an ordering temperature, and can have the wrong sign where couplings compete.", "With the same couplings, quantum spins S would have mean-field and Curie–Weiss temperatures (S + 1)/S times as large as these classical ones.", "The remaining notes are on the crystal's structure and ground state.", "Few compounds of Pa have been made, so a missing competing phase is likelier than usual.", "A partly filled 5f shell has several states in r²SCAN, and a calculation can end in one that is up to 0.1 eV per atom above the lowest, with another gap and another ranking of the magnetic orders. An order of the 5f electrons can distort a crystal far more here than it really does: in our tests it strained a cubic one by 3.5%.", "The ground state's moments on neptunium are the spins alone, without the orbital moments that spin–orbit coupling brings. The real moments on neptunium, and their order, may be quite different, or they may vanish.", "r²SCAN puts the filled 5f levels of neptunium too high and the empty ones too low, so the real gap may be much wider than r²SCAN's, as it was by 1.5 to 2 eV in our tests of three dioxides.", "r²SCAN can choose the wrong magnetic order, or give one to a crystal that really has none."], "caution": "Some of these results are doubtful; see the notes after them.", "structure": {"cell": {"a": 6.135, "c": 8.751}, "sites": [["Tl", "4d", 0, 0.5, 0.25], ["Pa", "2a", 0, 0, 0], ["Np", "2b", 0, 0, 0.5], ["O", "4e", 0, 0, 0.2395], ["O", "8h", 0.2578, 0.2578, 0]], "relaxed_in": "r²SCAN", "starting_structure": "a calculated one from the Alexandria database"}, "values": {"curie_temperature_K": null}, "ground_state": {"method": "r²SCAN", "program": "dft", "energy_above_hull_meV_per_atom": 26, "magnetic_order": "ferromagnetic", "kind_of_order_is_decided_in_this_method": false}, "notes_on_the_results": {"notes": ["Because of the f moments of Np, none of the figures below is given as a value.", "They are fitted to E = −Σ J e·e over pairs of unit vectors, so a positive J favours parallel spins. There are 6 couplings, out to 8.8 Å, which take in those of longer bonds. The fit misses the energies by 0.03 meV per spin, where those energies span 1.3 meV per spin. So large a misfit could hide weak couplings that matter, so the results are rough. The spins are Np 2.0 μB, by the orders' net moments. Spin–orbit coupling is left out, and the functional describes the f moments of Np badly, so what follows may be far from the truth. One of the orders lies 0.54 meV per spin below the calculated order.", "The chief couplings in meV, each with the first atom's number of such neighbours: Np–Np +0.13 (2 at 6.14 Å), +0.09 (2 at 6.14 Å), +0.10 (4 at 6.16 Å), +0.06 (4 at 6.16 Å), −0.30 (4 at 8.68 Å), +0.09 (2 at 8.75 Å).", "All of one atom's couplings add up to: Np +0.06 meV.", "Cooled in UppASD, the model ends in a spiral with a period of about 13 Å, 0.74 meV per spin below this order. That gain is 96.0% of the cooled state's energy. In that state the Np–Np pairs at 6.16 Å that are parallel in this order have a mean cosine of +0.14, and the Np–Np pairs at 8.68 Å that are parallel in this order have a mean cosine of −0.96.", "In a classical Monte Carlo (UppASD) the cooled state orders at 4.2 K, against 5.8 K in mean field. That state isn't the collinear order that was calculated. The order's stiffness depends on distant couplings, which stand in for all longer ones, so the Monte Carlo's figure is rough. The Curie–Weiss temperature is +0.24 K for these classical spins.", "The fit has strong couplings of opposite signs at about 8.7 Å. They may stand in for a longer bond that it lacks, in which case its ordering temperature and magnons may be far off.", "The remaining notes are on the crystal's structure and ground state.", "The crystal's relaxation began in space group Fm-3m with 10 atoms in the primitive cell, and didn't keep that symmetry.", "The magnetic order is undecided, since the lowest states are too close to rank with confidence."]}, "run_times": {"this_property": ["r²SCAN single point, 14 runs (spin-polarised): from 2.0 min (40 atoms, 16 k-points) to 33 min (80 atoms, 10 k-points) on 16 vCPUs, summing to 81 min.", "UppASD, classical Heisenberg Monte Carlo temperature scan with the model's ground state (4 spins and 36 couplings per cell, supercells of some thousands of spins): 37 s on 16 vCPUs (AMD EPYC).", "Together these used 22 vCPU-hours."]}}